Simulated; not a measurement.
{"formula": "SbTe5", "space_group": "P2/m", "property": "optical response and colour of a metal", "method": {"name": "r²SCAN+rVV10", "program": "dft", "known_error": "In our tests on 21 metals, its reflectance near 633 nm missed the measured one by 4 percentage points in the median, but by 19 to 28 in copper, TiN and AuAl₂, and in an earlier test by 38 in VN."}, "notes": ["The spectrum is that of independent particles, without local fields or spin–orbit coupling. The free electrons' damping isn't calculated, but taken as 0.1 eV. The transitions between bands are smeared by 0.1 eV, and their lifetimes, which would smooth peaks and dips, are left out.", "A reflectance is a flat surface's at normal incidence, and the colour is that of its mirror reflection in daylight. They and ε are means over polarisations. The film is free-standing and has that mean ε, and the sunlight is AM1.5G. The sphere is far smaller than the wavelength, and a value for a range is a mean over photon energy.", "Local fields would change ε most for light polarised perpendicular to its layers.", "The lowest plasmon is taken as the first energy at which ε₁ rises through zero with an ε₂ under 2, or under 5 if that zero is sharp. The strongest peak of energy loss can lie far higher."], "structure": {"cell": {"a": 6.067, "b": 4.423, "c": 7.123, "beta": 95.94}, "sites": [["Sb", "1a", 0, 0, 0], ["Te", "1f", 0, 0.5, 0.5], ["Te", "2m", 0.3078, 0, 0.6839], ["Te", "2n", 0.3032, 0.5, 0.1796]], "relaxed_in": "r²SCAN+rVV10", "starting_structure": "a calculated one from the Alexandria database"}, "values": {"unscreened_plasma_energy_of_free_electrons_eV": 5.94, "least_unscreened_plasma_energy_over_polarisations_eV": 1.96, "polarisation_of_plasmon_and_onset": "in the direction in which the crystal conducts best", "lowest_plasmon_eV": 5.7, "interband_onset_eV": null, "reflectance_percent": {"450 nm": 80, "550 nm": 81, "633 nm": 81, "650 nm": 81}, "permittivity_at_633_nm": {"ε1": -28, "ε2": 24}, "interband_ε2": {"0.5 eV": 62, "0.75 eV": 71, "1 eV": 83, "1.25 eV": 57, "1.5 eV": 50, "2 eV": 22, "3 eV": 6.6, "5 eV": 1.9}, "plasmonic_quality_−ε1/ε2_at_633_nm": 1.2, "colour_CIELAB": {"L*": 92, "a*": 0, "b*": 1, "C*": 1}, "sunlight_absorbed_by_an_opaque_piece_percent": 20, "daylight_through_a_10_nm_film_percent": 16, "width_of_hyperbolic_range_eV": 0.35, "absorption_of_a_small_sphere_in_water_um2_per_um3": {"400 to 700 nm": 8.9, "700 to 1350 nm": 1.6}, "mean_interband_ε2_from_800_to_2500_nm": 66}, "ground_state": {"method": "r²SCAN+rVV10", "program": "dft", "energy_above_hull_meV_per_atom": 67, "magnetic_order": "none"}, "notes_on_the_results": {"notes": ["The free electrons' plasma energy is 5.94 eV (7.4 at 35° from a, 6.8 along b and 2.0 at 29° from c). The plasmon is given for light polarised in the direction in which the crystal conducts best. With the transitions between bands, the lowest plasmon lies at 5.70 eV, where that polarisation's ε₁ rises through zero and ε₂, with the free electrons' part, is 1.5.", "Up to 8 eV, the mean ε₂ of the transitions between bands has local peaks of 85 at 0.9 eV and 6.6 at 7.2 eV. For light polarised in the direction in which the crystal conducts best, the ε₂ of the transitions between bands is already over 1 at 0.3 eV, the lowest energy that is looked at, so no onset is given. A clear window, in which it stays under 1 just above the plasmon, is looked for only where the plasmon lies under 5 eV.", "At 633 nm, by axis, ε is −36 + 28i perpendicular to the bc plane, −31 + 15i along b and −16 + 29i along c. Depending on the polarisation, the reflectance runs from 76 to 87%, a contrast of 11 points.", "The absorption of a small sphere of it in water has no strong, clear peak between 0.5 and 5 eV, but rises to 218 μm² per μm³ by 5 eV. The sphere's plasmon needs ε₁ near −3.5 and a small ε₂.", "From 0.32 eV to 0.67 eV the crystal is hyperbolic: ε₁ is negative for one polarisation and positive for another, and in both larger in size than ε₂. The loss matters least at 0.38 eV, where ε is −323 + 198i at 37° from a and 37 + 22i at 31° from c. Its lower end is set by the positive ε₁, and just beyond it ε is 27 + 29i at 30° from c. Its upper end is set by the negative ε₁, and just beyond it ε is −95 + 96i at 41° from a."]}, "run_times": {"this_property": ["r²SCAN+rVV10 single point with independent-particle optics (6 atoms, 294 k-points, 52 empty bands): 46 min on 4 vCPUs (AMD EPYC)."]}}